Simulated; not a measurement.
{"material": "amorphous Y₀.₉B₀.₁O₁.₂₉N₀.₁₄ on 4H-SiC", "family": "amorphous insulators on GaN and silicon carbide", "design": {"channel": "4H-SiC", "host": "Y", "guest": "B", "share": 0.1, "nitrogen": 0.1}, "what": "one periodic stack of amorphous Y₀.₉B₀.₁O₁.₂₉N₀.₁₄ and 4H-SiC(0001), with two interfaces", "formula": "Y35B4C120H24N7O60Si120", "method": "Quenched from the melt with the learned potential PET-MAD, and partly relaxed in r²SCAN with the channel's inner planes held. The barriers use this stack's line-up, HSE06 edges for the channel, and dielectric-dependent PBE0 edges for the vibrating glass. The channel is two mirrored halves, whose backs are capped with hydrogen and face each other across a gap.", "check_against_measurements": {"summary": "Barriers for holes were compared with 18 photoemission values from three groups, mostly of simple oxides on GaN. A change of insulator within one group's values was 0.63 eV off, against 1.03 eV for predicting no change, but among the metal oxides alone it was hardly better than predicting no change. Barriers for electrons failed the same check (1.6 eV off, no better than no change), and oxynitrides, the interface's own dipole and the other properties are unchecked.", "properties": {"barrier for holes": {"bar": "missed, with an error in a change of 0.63 eV, where 0.5 was allowed and predicting no change gives 1.03", "least_change_taken_as_resolved": "0.65 eV"}}, "failed": {"barrier for electrons": "an error in a change of 1.63 eV, against a bar of 0.50 and 1.60 for predicting no change"}}, "known_limit": "Against 12 measured cases on GaN and SiC, ten of this method's conduction edges were within about 0.8 eV, as often high as low. MgO's was about 3 eV too low, and that of an oxide of Al and Ti 1.5 eV too high. So a change in the barrier for electrons between insulators was no better than predicting none.", "caveats": ["By our own rule, a cell is partly crystallised if its cations' strongest Bragg peak is over half a perfect crystal's. Glassy ones have 0.15 to 0.4 of it, and some lie between.", "The hybrid's gaps of these glasses can miss those of real films by about 2 eV either way. Silica's is 9.9 eV against a measured 8.9 (Afanas'ev and Stesmans, 2000), and MgO's barriers on GaN are 2.3 eV for holes and 0.1 for electrons, against a measured 1.2 and 2.8 (Supardan and colleagues, 2019)."], "quench_ps": 13.8, "partly_crystallised": false, "strongest_bragg_peak_of_the_cations": 0.431, "barriers_ev": {"electrons": -0.252, "holes": 1.931}, "r2scan_gap_at_one_k_point_ev": 2.268, "largest_force_left_ev_angstrom": 0.151, "structure_from_learned_potential": {"lattice_angstrom": [[9.228, 5.328, 0.0], [-9.228, 5.328, 0.0], [0.0, 0.0, 45.304]], "sites_fractional": [["Si", 0.0006, 0.5055, 0.6063], ["Si", 0.1662, 0.833, 0.6049], ["Si", 0.0023, 0.0016, 0.605], ["Si", 0.1625, 0.3278, 0.6036], ["Si", 0.3316, 0.6599, 0.6058], ["Si", 0.3337, 0.1642, 0.6046], ["Si", 0.4951, 0.4931, 0.6061], ["Si", 0.6692, 0.8399, 0.6065], ["Si", 0.4994, 0.0015, 0.6065], ["Si", 0.6706, 0.3349, 0.6049], ["Si", 0.83, 0.6673, 0.6062], ["Si", 0.8332, 0.1685, 0.6048], ["C", 0.1682, 0.6667, 0.5917], ["C", 0.3331, 0.9986, 0.591], ["C", 0.1679, 0.1643, 0.5902], ["C", 0.3325, 0.496, 0.5912], ["C", 0.4991, 0.8327, 0.5927], ["C", 0.5014, 0.3324, 0.5916], ["C", 0.6621, 0.6664, 0.593], ["C", 0.8348, 0.0019, 0.5914], ["C", 0.6658, 0.1663, 0.5914], ["C", 0.834, 0.5031, 0.5914], ["C", 0.9982, 0.8321, 0.5916], ["C", 0.9983, 0.3363, 0.5913], ["Si", 0.1669, 0.6665, 0.5497], ["Si", 0.3333, 0.9996, 0.5494], ["Si", 0.1668, 0.1659, 0.549], ["Si", 0.3336, 0.4996, 0.5494], ["Si", 0.4998, 0.8333, 0.5501], ["Si", 0.5002, 0.3334, 0.5495], ["Si", 0.6655, 0.6666, 0.5501], ["Si", 0.8334, 0.0002, 0.5495], ["Si", 0.6662, 0.1664, 0.5495], ["Si", 0.8337, 0.5008, 0.5496], ["Si", 0.9996, 0.8329, 0.5497], ["Si", 0.9994, 0.3342, 0.5495], ["C", 0.1667, 0.5, 0.5355], ["C", 0.3333, 0.8333, 0.5355], ["C", 0.1667, 1.0, 0.5355], ["C", 0.3333, 0.3333, 0.5355], ["C", 0.5, 0.6667, 0.5355], ["C", 0.5, 0.1667, 0.5355], ["C", 0.6667, 0.5, 0.5355], ["C", 0.8333, 0.8333, 0.5355], ["C", 0.6667, 1.0, 0.5355], ["C", 0.8333, 0.3333, 0.5355], ["C", 0.0, 0.6667, 0.5355], ["C", 0.0, 0.1667, 0.5355], ["Si", 0.1667, 0.5, 0.4937], ["Si", 0.3333, 0.8333, 0.4937], ["Si", 0.1667, 1.0, 0.4937], ["Si", 0.3333, 0.3333, 0.4937], ["Si", 0.5, 0.6667, 0.4937], ["Si", 0.5, 0.1667, 0.4937], ["Si", 0.6667, 0.5, 0.4937], ["Si", 0.8333, 0.8333, 0.4937], ["Si", 0.6667, 1.0, 0.4937], ["Si", 0.8333, 0.3333, 0.4937], ["Si", 0.0, 0.6667, 0.4937], ["Si", 0.0, 0.1667, 0.4937], ["C", 0.1667, 0.6667, 0.4798], ["C", 0.3333, 0.0, 0.4798], ["C", 0.1667, 0.1667, 0.4798], ["C", 0.3333, 0.5, 0.4798], ["C", 0.5, 0.8333, 0.4798], ["C", 0.5, 0.3333, 0.4798], ["C", 0.6667, 0.6667, 0.4798], ["C", 0.8333, 0.0, 0.4798], ["C", 0.6667, 0.1667, 0.4798], ["C", 0.8333, 0.5, 0.4798], ["C", 0.0, 0.8333, 0.4798], ["C", 0.0, 0.3333, 0.4798], ["Si", 0.1667, 0.6667, 0.4382], ["Si", 0.3333, 0.0, 0.4382], ["Si", 0.1667, 0.1667, 0.4382], ["Si", 0.3333, 0.5, 0.4382], ["Si", 0.5, 0.8333, 0.4382], ["Si", 0.5, 0.3333, 0.4382], ["Si", 0.6667, 0.6667, 0.4382], ["Si", 0.8333, 0.0, 0.4382], ["Si", 0.6667, 0.1667, 0.4382], ["Si", 0.8333, 0.5, 0.4382], ["Si", 0.0, 0.8333, 0.4382], ["Si", 0.0, 0.3333, 0.4382], ["C", 1.0, 0.5, 0.4244], ["C", 0.1667, 0.8333, 0.4244], ["C", 0.0, 0.0, 0.4244], ["C", 0.1667, 0.3333, 0.4244], ["C", 0.3333, 0.6667, 0.4244], ["C", 0.3333, 0.1667, 0.4244], ["C", 0.5, 0.5, 0.4244], ["C", 0.6667, 0.8333, 0.4244], ["C", 0.5, 1.0, 0.4244], ["C", 0.6667, 0.3333, 0.4244], ["C", 0.8333, 0.6667, 0.4244], ["C", 0.8333, 0.1667, 0.4244], ["Si", 1.0, 0.5, 0.3826], ["Si", 0.1667, 0.8333, 0.3826], ["Si", 0.0, 0.0, 0.3826], ["Si", 0.1667, 0.3333, 0.3826], ["Si", 0.3333, 0.6667, 0.3826], ["Si", 0.3333, 0.1667, 0.3826], ["Si", 0.5, 0.5, 0.3826], ["Si", 0.6667, 0.8333, 0.3826], ["Si", 0.5, 1.0, 0.3826], ["Si", 0.6667, 0.3333, 0.3826], ["Si", 0.8333, 0.6667, 0.3826], ["Si", 0.8333, 0.1667, 0.3826], ["C", 0.1667, 0.6667, 0.3687], ["C", 0.3333, 0.0, 0.3687], ["C", 0.1667, 0.1667, 0.3687], ["C", 0.3333, 0.5, 0.3687], ["C", 0.5, 0.8333, 0.3687], ["C", 0.5, 0.3333, 0.3687], ["C", 0.6667, 0.6667, 0.3687], ["C", 0.8333, 0.0, 0.3687], ["C", 0.6667, 0.1667, 0.3687], ["C", 0.8333, 0.5, 0.3687], ["C", 0.0, 0.8333, 0.3687], ["C", 0.0, 0.3333, 0.3687], ["H", 0.1667, 0.6667, 0.345], ["H", 0.3333, 0.0, 0.345], ["H", 0.1667, 0.1667, 0.345], ["H", 0.3333, 0.5, 0.345], ["H", 0.5, 0.8333, 0.345], ["H", 0.5, 0.3333, 0.345], ["H", 0.6667, 0.6667, 0.345], ["H", 0.8333, 0.0, 0.345], ["H", 0.6667, 0.1667, 0.345], ["H", 0.8333, 0.5, 0.345], ["H", 0.0, 0.8333, 0.345], ["H", 0.0, 0.3333, 0.345], ["Si", 0.998, 0.4994, 0.0006], ["Si", 0.1686, 0.8326, 0.9975], ["Si", 0.0022, 0.0044, 0.999], ["Si", 0.1734, 0.3404, 0.001], ["Si", 0.3397, 0.6702, 0.001], ["Si", 0.3325, 0.1616, 1.0], ["Si", 0.5031, 0.5033, 0.0017], ["Si", 0.6704, 0.837, 0.0006], ["Si", 0.5071, 0.0017, 0.9991], ["Si", 0.6645, 0.3339, 0.9985], ["Si", 0.8353, 0.6665, 0.9985], ["Si", 0.841, 0.1718, 0.9989], ["C", 0.1685, 0.6667, 0.0132], ["C", 0.3368, 0.9979, 0.0131], ["C", 0.1689, 0.1684, 0.0134], ["C", 0.3384, 0.5045, 0.0151], ["C", 0.5043, 0.8365, 0.0143], ["C", 0.4988, 0.3323, 0.0135], ["C", 0.6709, 0.6697, 0.0137], ["C", 0.8365, 0.0035, 0.0135], ["C", 0.6715, 0.1703, 0.0125], ["C", 0.8311, 0.4996, 0.0135], ["C", 0.0018, 0.8355, 0.0123], ["C", 0.0034, 0.3357, 0.0141], ["Si", 0.1669, 0.667, 0.0552], ["Si", 0.3338, 0.9992, 0.055], ["Si", 0.1668, 0.1665, 0.0554], ["Si", 0.334, 0.5008, 0.0562], ["Si", 0.5006, 0.8342, 0.0558], ["Si", 0.4998, 0.3328, 0.0554], ["Si", 0.6679, 0.6675, 0.0556], ["Si", 0.834, 0.0007, 0.0554], ["Si", 0.6676, 0.1675, 0.0549], ["Si", 0.8326, 0.4999, 0.0553], ["Si", 0.0004, 0.8337, 0.0547], ["Si", 0.0002, 0.3335, 0.0556], ["C", 0.1667, 0.5, 0.0694], ["C", 0.3333, 0.8333, 0.0694], ["C", 0.1667, 1.0, 0.0694], ["C", 0.3333, 0.3333, 0.0694], ["C", 0.5, 0.6667, 0.0694], ["C", 0.5, 0.1667, 0.0694], ["C", 0.6667, 0.5, 0.0694], ["C", 0.8333, 0.8333, 0.0694], ["C", 0.6667, 1.0, 0.0694], ["C", 0.8333, 0.3333, 0.0694], ["C", 0.0, 0.6667, 0.0694], ["C", 0.0, 0.1667, 0.0694], ["Si", 0.1667, 0.5, 0.1112], ["Si", 0.3333, 0.8333, 0.1112], ["Si", 0.1667, 1.0, 0.1112], ["Si", 0.3333, 0.3333, 0.1112], ["Si", 0.5, 0.6667, 0.1112], ["Si", 0.5, 0.1667, 0.1112], ["Si", 0.6667, 0.5, 0.1112], ["Si", 0.8333, 0.8333, 0.1112], ["Si", 0.6667, 1.0, 0.1112], ["Si", 0.8333, 0.3333, 0.1112], ["Si", 0.0, 0.6667, 0.1112], ["Si", 0.0, 0.1667, 0.1112], ["C", 0.1667, 0.6667, 0.1251], ["C", 0.3333, 0.0, 0.1251], ["C", 0.1667, 0.1667, 0.1251], ["C", 0.3333, 0.5, 0.1251], ["C", 0.5, 0.8333, 0.1251], ["C", 0.5, 0.3333, 0.1251], ["C", 0.6667, 0.6667, 0.1251], ["C", 0.8333, 0.0, 0.1251], ["C", 0.6667, 0.1667, 0.1251], ["C", 0.8333, 0.5, 0.1251], ["C", 0.0, 0.8333, 0.1251], ["C", 0.0, 0.3333, 0.1251], ["Si", 0.1667, 0.6667, 0.1667], ["Si", 0.3333, 0.0, 0.1667], ["Si", 0.1667, 0.1667, 0.1667], ["Si", 0.3333, 0.5, 0.1667], ["Si", 0.5, 0.8333, 0.1667], ["Si", 0.5, 0.3333, 0.1667], ["Si", 0.6667, 0.6667, 0.1667], ["Si", 0.8333, 0.0, 0.1667], ["Si", 0.6667, 0.1667, 0.1667], ["Si", 0.8333, 0.5, 0.1667], ["Si", 0.0, 0.8333, 0.1667], ["Si", 0.0, 0.3333, 0.1667], ["C", 1.0, 0.5, 0.1805], ["C", 0.1667, 0.8333, 0.1805], ["C", 0.0, 0.0, 0.1805], ["C", 0.1667, 0.3333, 0.1805], ["C", 0.3333, 0.6667, 0.1805], ["C", 0.3333, 0.1667, 0.1805], ["C", 0.5, 0.5, 0.1805], ["C", 0.6667, 0.8333, 0.1805], ["C", 0.5, 1.0, 0.1805], ["C", 0.6667, 0.3333, 0.1805], ["C", 0.8333, 0.6667, 0.1805], ["C", 0.8333, 0.1667, 0.1805], ["Si", 1.0, 0.5, 0.2223], ["Si", 0.1667, 0.8333, 0.2223], ["Si", 0.0, 0.0, 0.2223], ["Si", 0.1667, 0.3333, 0.2223], ["Si", 0.3333, 0.6667, 0.2223], ["Si", 0.3333, 0.1667, 0.2223], ["Si", 0.5, 0.5, 0.2223], ["Si", 0.6667, 0.8333, 0.2223], ["Si", 0.5, 1.0, 0.2223], ["Si", 0.6667, 0.3333, 0.2223], ["Si", 0.8333, 0.6667, 0.2223], ["Si", 0.8333, 0.1667, 0.2223], ["C", 0.1667, 0.6667, 0.2362], ["C", 0.3333, 0.0, 0.2362], ["C", 0.1667, 0.1667, 0.2362], ["C", 0.3333, 0.5, 0.2362], ["C", 0.5, 0.8333, 0.2362], ["C", 0.5, 0.3333, 0.2362], ["C", 0.6667, 0.6667, 0.2362], ["C", 0.8333, 0.0, 0.2362], ["C", 0.6667, 0.1667, 0.2362], ["C", 0.8333, 0.5, 0.2362], ["C", 0.0, 0.8333, 0.2362], ["C", 0.0, 0.3333, 0.2362], ["H", 0.1667, 0.6667, 0.2598], ["H", 0.3333, 0.0, 0.2598], ["H", 0.1667, 0.1667, 0.2598], ["H", 0.3333, 0.5, 0.2598], ["H", 0.5, 0.8333, 0.2598], ["H", 0.5, 0.3333, 0.2598], ["H", 0.6667, 0.6667, 0.2598], ["H", 0.8333, 0.0, 0.2598], ["H", 0.6667, 0.1667, 0.2598], ["H", 0.8333, 0.5, 0.2598], ["H", 0.0, 0.8333, 0.2598], ["H", 0.0, 0.3333, 0.2598], ["N", 0.2036, 0.8552, 0.698], ["O", 0.9855, 0.4946, 0.9646], ["O", 0.6208, 0.4227, 0.9028], ["O", 0.1862, 0.3567, 0.9655], ["Y", 0.1752, 0.0301, 0.6751], ["B", 0.222, 0.1132, 0.8858], ["O", 0.667, 0.8408, 0.9642], ["Y", 0.6353, 0.0935, 0.7401], ["O", 0.5272, 0.4782, 0.8489], ["O", 0.6551, 0.9633, 0.8552], ["O", 0.4043, 0.0515, 0.7539], ["Y", 0.0533, 0.4049, 0.7357], ["O", 0.7691, 0.383, 0.85], ["O", 0.8181, 0.6678, 0.6424], ["N", 0.9925, 0.1902, 0.8339], ["O", 0.831, 0.1705, 0.6411], ["O", 0.7361, 0.6125, 0.7039], ["O", 0.8064, 0.5551, 0.8126], ["Y", 0.2102, 0.5902, 0.7999], ["O", 0.6815, 0.3383, 0.6412], ["Y", 0.4264, 0.5805, 0.7479], ["Y", 0.7638, 0.4777, 0.7356], ["O", 0.4243, 0.2471, 0.8086], ["O", 0.7248, 0.973, 0.7155], ["Y", 0.3256, 0.2205, 0.7495], ["O", 0.5488, 0.0108, 0.8983], ["Y", 0.5757, 0.4918, 0.8013], ["O", 0.3309, 0.1477, 0.9636], ["O", 0.8411, 0.2848, 0.7571], ["O", 0.9503, 0.9069, 0.6957], ["B", 0.8686, 0.4972, 0.8318], ["O", 0.884, 0.1512, 0.8997], ["O", 0.1659, 0.8332, 0.6414], ["B", 0.5696, 0.0122, 0.8676], ["O", 0.8352, 0.6606, 0.962], ["O", 0.9957, 0.5203, 0.6428], ["N", 0.2366, 0.6289, 0.7526], ["O", 0.2971, 0.3874, 0.9083], ["O", 0.2172, 0.8093, 0.9026], ["Y", 0.4521, 0.3323, 0.9359], ["Y", 0.9532, 0.3423, 0.8642], ["Y", 0.8696, 0.0418, 0.6738], ["O", 0.7046, 0.8024, 0.9044], ["O", 0.486, 0.4754, 0.644], ["Y", 0.3606, 0.9859, 0.9314], ["O", 0.6832, 0.8576, 0.6434], ["O", 0.929, 0.7052, 0.7546], ["O", 0.6352, 0.714, 0.7714], ["O", 0.3644, 0.7832, 0.826], ["O", 0.4393, 0.6154, 0.6994], ["O", 0.0018, 0.0164, 0.9622], ["Y", 0.1837, 0.8063, 0.7453], ["O", 0.9301, 0.9605, 0.7755], ["O", 0.9503, 0.5165, 0.7074], ["Y", 0.2419, 0.3096, 0.8249], ["O", 0.0083, 0.0075, 0.641], ["Y", 0.4107, 0.0165, 0.8034], ["Y", 0.6292, 0.6683, 0.6698], ["O", 0.5064, 0.5112, 0.9652], ["Y", 0.3486, 0.8224, 0.6684], ["Y", 0.8171, 0.8346, 0.7368], ["O", 0.5247, 0.0028, 0.9626], ["Y", 0.5184, 0.6697, 0.9348], ["Y", 0.7052, 0.0143, 0.9311], ["Y", 0.824, 0.4777, 0.9294], ["Y", 0.977, 0.6967, 0.6775], ["O", 0.1801, 0.867, 0.7946], ["O", 0.5049, 0.0693, 0.8501], ["Y", 0.5849, 0.8148, 0.8126], ["O", 0.4939, 0.0019, 0.6426], ["N", 0.1623, 0.3123, 0.7718], ["Y", 0.9531, 0.7945, 0.8], ["O", 0.3478, 0.1485, 0.902], ["O", 0.8565, 0.1746, 0.9624], ["O", 0.356, 0.6746, 0.9646], ["O", 0.1531, 0.3115, 0.6386], ["O", 0.2454, 0.1518, 0.8572], ["N", 0.1685, 0.827, 0.9599], ["O", 0.3408, 0.1613, 0.6409], ["Y", 0.5105, 0.2947, 0.673], ["O", 0.0159, 0.4726, 0.9049], ["Y", 0.8816, 0.0022, 0.8645], ["Y", 0.217, 0.6909, 0.8654], ["Y", 0.8553, 0.3424, 0.6715], ["Y", 0.1715, 0.6318, 0.9368], ["Y", 0.2614, 0.4128, 0.676], ["O", 0.3264, 0.642, 0.6422], ["Y", 0.7178, 0.6387, 0.8745], ["O", 0.5296, 0.4209, 0.754], ["O", 0.6154, 0.0008, 0.7863], ["O", 0.2174, 0.4548, 0.8631], ["Y", 0.9955, 0.8407, 0.9331], ["O", 0.3986, 0.5543, 0.8032], ["O", 0.0872, 0.0461, 0.8996], ["B", 0.2866, 0.4845, 0.8901], ["O", 0.0171, 0.2873, 0.6937], ["O", 0.7926, 0.8016, 0.8364], ["N", 0.0226, 0.5504, 0.834], ["O", 0.3416, 0.6268, 0.9005], ["Y", 0.9284, 0.1563, 0.787], ["N", 0.3108, 0.2485, 0.7006], ["O", 0.8971, 0.6694, 0.9012], ["Y", 0.0597, 0.2118, 0.9327], ["O", 0.6586, 0.2706, 0.7055], ["O", 0.6492, 0.3355, 0.9621], ["Y", 0.5114, 0.2744, 0.8617]]}, "structure_after_r2scan": {"lattice_angstrom": [[9.228, 5.328, 0.0], [-9.228, 5.328, 0.0], [0.0, 0.0, 45.304]], "sites_fractional": [["Si", 0.9983, 0.5035, 0.6061], ["Si", 0.1643, 0.8325, 0.6046], ["Si", 0.0006, 0.0011, 0.605], ["Si", 0.1619, 0.328, 0.6037], ["Si", 0.3299, 0.6596, 0.6059], ["Si", 0.3335, 0.1646, 0.6052], ["Si", 0.4943, 0.4936, 0.606], ["Si", 0.667, 0.8378, 0.6059], ["Si", 0.4978, 0.9994, 0.6061], ["Si", 0.6678, 0.3327, 0.6051], ["Si", 0.8294, 0.6665, 0.605], ["Si", 0.8313, 0.1671, 0.6045], ["C", 0.1663, 0.6659, 0.5917], ["C", 0.3318, 0.9984, 0.5912], ["C", 0.1671, 0.1643, 0.5906], ["C", 0.3312, 0.4962, 0.5913], ["C", 0.4975, 0.8313, 0.5924], ["C", 0.5001, 0.3321, 0.5917], ["C", 0.6613, 0.6657, 0.5925], ["C", 0.8335, 0.001, 0.5913], ["C", 0.6642, 0.1649, 0.5912], ["C", 0.8321, 0.5009, 0.5913], ["C", 0.9976, 0.8325, 0.5913], ["C", 0.9974, 0.3352, 0.5914], ["Si", 0.1665, 0.6663, 0.5497], ["Si", 0.3331, 0.9997, 0.5496], ["Si", 0.1669, 0.1658, 0.5493], ["Si", 0.3334, 0.4996, 0.5495], ["Si", 0.4994, 0.8329, 0.5501], ["Si", 0.5, 0.3332, 0.5497], ["Si", 0.6651, 0.6663, 0.55], ["Si", 0.8333, 0.0001, 0.5495], ["Si", 0.6659, 0.1661, 0.5495], ["Si", 0.8333, 0.5001, 0.5496], ["Si", 0.9997, 0.8333, 0.5495], ["Si", 0.9992, 0.334, 0.5496], ["C", 0.1667, 0.5, 0.5355], ["C", 0.3333, 0.8333, 0.5355], ["C", 0.1667, 1.0, 0.5355], ["C", 0.3333, 0.3333, 0.5355], ["C", 0.5, 0.6667, 0.5355], ["C", 0.5, 0.1667, 0.5355], ["C", 0.6667, 0.5, 0.5355], ["C", 0.8333, 0.8333, 0.5355], ["C", 0.6667, 1.0, 0.5355], ["C", 0.8333, 0.3333, 0.5355], ["C", 0.0, 0.6667, 0.5355], ["C", 0.0, 0.1667, 0.5355], ["Si", 0.1667, 0.5, 0.4937], ["Si", 0.3333, 0.8333, 0.4937], ["Si", 0.1667, 1.0, 0.4937], ["Si", 0.3333, 0.3333, 0.4937], ["Si", 0.5, 0.6667, 0.4937], ["Si", 0.5, 0.1667, 0.4937], ["Si", 0.6667, 0.5, 0.4937], ["Si", 0.8333, 0.8333, 0.4937], ["Si", 0.6667, 1.0, 0.4937], ["Si", 0.8333, 0.3333, 0.4937], ["Si", 0.0, 0.6667, 0.4937], ["Si", 0.0, 0.1667, 0.4937], ["C", 0.1667, 0.6667, 0.4798], ["C", 0.3333, 0.0, 0.4798], ["C", 0.1667, 0.1667, 0.4798], ["C", 0.3333, 0.5, 0.4798], ["C", 0.5, 0.8333, 0.4798], ["C", 0.5, 0.3333, 0.4798], ["C", 0.6667, 0.6667, 0.4798], ["C", 0.8333, 0.0, 0.4798], ["C", 0.6667, 0.1667, 0.4798], ["C", 0.8333, 0.5, 0.4798], ["C", 0.0, 0.8333, 0.4798], ["C", 0.0, 0.3333, 0.4798], ["Si", 0.1667, 0.6667, 0.4382], ["Si", 0.3333, 0.0, 0.4382], ["Si", 0.1667, 0.1667, 0.4382], ["Si", 0.3333, 0.5, 0.4382], ["Si", 0.5, 0.8333, 0.4382], ["Si", 0.5, 0.3333, 0.4382], ["Si", 0.6667, 0.6667, 0.4382], ["Si", 0.8333, 0.0, 0.4382], ["Si", 0.6667, 0.1667, 0.4382], ["Si", 0.8333, 0.5, 0.4382], ["Si", 0.0, 0.8333, 0.4382], ["Si", 0.0, 0.3333, 0.4382], ["C", 1.0, 0.5, 0.4244], ["C", 0.1667, 0.8333, 0.4244], ["C", 0.0, 0.0, 0.4244], ["C", 0.1667, 0.3333, 0.4244], ["C", 0.3333, 0.6667, 0.4244], ["C", 0.3333, 0.1667, 0.4244], ["C", 0.5, 0.5, 0.4244], ["C", 0.6667, 0.8333, 0.4244], ["C", 0.5, 1.0, 0.4244], ["C", 0.6667, 0.3333, 0.4244], ["C", 0.8333, 0.6667, 0.4244], ["C", 0.8333, 0.1667, 0.4244], ["Si", 1.0, 0.5, 0.3826], ["Si", 0.1667, 0.8333, 0.3826], ["Si", 0.0, 0.0, 0.3826], ["Si", 0.1667, 0.3333, 0.3826], ["Si", 0.3333, 0.6667, 0.3826], ["Si", 0.3333, 0.1667, 0.3826], ["Si", 0.5, 0.5, 0.3826], ["Si", 0.6667, 0.8333, 0.3826], ["Si", 0.5, 1.0, 0.3826], ["Si", 0.6667, 0.3333, 0.3826], ["Si", 0.8333, 0.6667, 0.3826], ["Si", 0.8333, 0.1667, 0.3826], ["C", 0.1667, 0.6667, 0.3687], ["C", 0.3333, 0.0, 0.3687], ["C", 0.1667, 0.1667, 0.3687], ["C", 0.3333, 0.5, 0.3687], ["C", 0.5, 0.8333, 0.3687], ["C", 0.5, 0.3333, 0.3687], ["C", 0.6667, 0.6667, 0.3687], ["C", 0.8333, 0.0, 0.3687], ["C", 0.6667, 0.1667, 0.3687], ["C", 0.8333, 0.5, 0.3687], ["C", 0.0, 0.8333, 0.3687], ["C", 0.0, 0.3333, 0.3687], ["H", 0.1667, 0.6667, 0.345], ["H", 0.3333, 0.0, 0.345], ["H", 0.1667, 0.1667, 0.345], ["H", 0.3333, 0.5, 0.345], ["H", 0.5, 0.8333, 0.345], ["H", 0.5, 0.3333, 0.345], ["H", 0.6667, 0.6667, 0.345], ["H", 0.8333, 0.0, 0.345], ["H", 0.6667, 0.1667, 0.345], ["H", 0.8333, 0.5, 0.345], ["H", 0.0, 0.8333, 0.345], ["H", 0.0, 0.3333, 0.345], ["Si", 0.997, 0.4973, 0.0002], ["Si", 0.1663, 0.8318, 0.9977], ["Si", 0.0, 0.0006, 0.9995], ["Si", 0.1736, 0.3386, 0.9996], ["Si", 0.3365, 0.6691, 0.0013], ["Si", 0.3324, 0.1622, 0.0], ["Si", 0.5031, 0.5041, 0.0015], ["Si", 0.6689, 0.8363, 0.0006], ["Si", 0.5036, 0.0001, 0.9992], ["Si", 0.6643, 0.3334, 0.9987], ["Si", 0.8345, 0.6654, 0.9985], ["Si", 0.838, 0.1685, 0.9995], ["C", 0.1662, 0.6654, 0.0132], ["C", 0.3351, 0.9978, 0.0131], ["C", 0.1677, 0.1673, 0.0131], ["C", 0.3365, 0.5028, 0.0145], ["C", 0.5022, 0.8353, 0.0143], ["C", 0.4987, 0.3329, 0.0134], ["C", 0.6706, 0.6695, 0.0136], ["C", 0.8353, 0.0018, 0.0138], ["C", 0.6695, 0.1686, 0.0124], ["C", 0.8313, 0.4987, 0.0134], ["C", 0.0004, 0.8336, 0.0127], ["C", 0.0034, 0.334, 0.0134], ["Si", 0.1663, 0.6666, 0.0552], ["Si", 0.3334, 0.999, 0.0551], ["Si", 0.1666, 0.1666, 0.0552], ["Si", 0.3335, 0.5002, 0.0559], ["Si", 0.5002, 0.8339, 0.0557], ["Si", 0.4997, 0.333, 0.0554], ["Si", 0.6679, 0.6674, 0.0555], ["Si", 0.8337, 0.0003, 0.0555], ["Si", 0.6672, 0.1671, 0.055], ["Si", 0.8326, 0.4997, 0.0552], ["Si", 1.0, 0.8332, 0.0549], ["Si", 0.0005, 0.3332, 0.0553], ["C", 0.1667, 0.5, 0.0694], ["C", 0.3333, 0.8333, 0.0694], ["C", 0.1667, 1.0, 0.0694], ["C", 0.3333, 0.3333, 0.0694], ["C", 0.5, 0.6667, 0.0694], ["C", 0.5, 0.1667, 0.0694], ["C", 0.6667, 0.5, 0.0694], ["C", 0.8333, 0.8333, 0.0694], ["C", 0.6667, 1.0, 0.0694], ["C", 0.8333, 0.3333, 0.0694], ["C", 0.0, 0.6667, 0.0694], ["C", 0.0, 0.1667, 0.0694], ["Si", 0.1667, 0.5, 0.1112], ["Si", 0.3333, 0.8333, 0.1112], ["Si", 0.1667, 1.0, 0.1112], ["Si", 0.3333, 0.3333, 0.1112], ["Si", 0.5, 0.6667, 0.1112], ["Si", 0.5, 0.1667, 0.1112], ["Si", 0.6667, 0.5, 0.1112], ["Si", 0.8333, 0.8333, 0.1112], ["Si", 0.6667, 1.0, 0.1112], ["Si", 0.8333, 0.3333, 0.1112], ["Si", 0.0, 0.6667, 0.1112], ["Si", 0.0, 0.1667, 0.1112], ["C", 0.1667, 0.6667, 0.1251], ["C", 0.3333, 0.0, 0.1251], ["C", 0.1667, 0.1667, 0.1251], ["C", 0.3333, 0.5, 0.1251], ["C", 0.5, 0.8333, 0.1251], ["C", 0.5, 0.3333, 0.1251], ["C", 0.6667, 0.6667, 0.1251], ["C", 0.8333, 0.0, 0.1251], ["C", 0.6667, 0.1667, 0.1251], ["C", 0.8333, 0.5, 0.1251], ["C", 0.0, 0.8333, 0.1251], ["C", 0.0, 0.3333, 0.1251], ["Si", 0.1667, 0.6667, 0.1667], ["Si", 0.3333, 0.0, 0.1667], ["Si", 0.1667, 0.1667, 0.1667], ["Si", 0.3333, 0.5, 0.1667], ["Si", 0.5, 0.8333, 0.1667], ["Si", 0.5, 0.3333, 0.1667], ["Si", 0.6667, 0.6667, 0.1667], ["Si", 0.8333, 0.0, 0.1667], ["Si", 0.6667, 0.1667, 0.1667], ["Si", 0.8333, 0.5, 0.1667], ["Si", 0.0, 0.8333, 0.1667], ["Si", 0.0, 0.3333, 0.1667], ["C", 1.0, 0.5, 0.1805], ["C", 0.1667, 0.8333, 0.1805], ["C", 0.0, 0.0, 0.1805], ["C", 0.1667, 0.3333, 0.1805], ["C", 0.3333, 0.6667, 0.1805], ["C", 0.3333, 0.1667, 0.1805], ["C", 0.5, 0.5, 0.1805], ["C", 0.6667, 0.8333, 0.1805], ["C", 0.5, 1.0, 0.1805], ["C", 0.6667, 0.3333, 0.1805], ["C", 0.8333, 0.6667, 0.1805], ["C", 0.8333, 0.1667, 0.1805], ["Si", 1.0, 0.5, 0.2223], ["Si", 0.1667, 0.8333, 0.2223], ["Si", 0.0, 0.0, 0.2223], ["Si", 0.1667, 0.3333, 0.2223], ["Si", 0.3333, 0.6667, 0.2223], ["Si", 0.3333, 0.1667, 0.2223], ["Si", 0.5, 0.5, 0.2223], ["Si", 0.6667, 0.8333, 0.2223], ["Si", 0.5, 1.0, 0.2223], ["Si", 0.6667, 0.3333, 0.2223], ["Si", 0.8333, 0.6667, 0.2223], ["Si", 0.8333, 0.1667, 0.2223], ["C", 0.1667, 0.6667, 0.2362], ["C", 0.3333, 0.0, 0.2362], ["C", 0.1667, 0.1667, 0.2362], ["C", 0.3333, 0.5, 0.2362], ["C", 0.5, 0.8333, 0.2362], ["C", 0.5, 0.3333, 0.2362], ["C", 0.6667, 0.6667, 0.2362], ["C", 0.8333, 0.0, 0.2362], ["C", 0.6667, 0.1667, 0.2362], ["C", 0.8333, 0.5, 0.2362], ["C", 0.0, 0.8333, 0.2362], ["C", 0.0, 0.3333, 0.2362], ["H", 0.1667, 0.6667, 0.2598], ["H", 0.3333, 0.0, 0.2598], ["H", 0.1667, 0.1667, 0.2598], ["H", 0.3333, 0.5, 0.2598], ["H", 0.5, 0.8333, 0.2598], ["H", 0.5, 0.3333, 0.2598], ["H", 0.6667, 0.6667, 0.2598], ["H", 0.8333, 0.0, 0.2598], ["H", 0.6667, 0.1667, 0.2598], ["H", 0.8333, 0.5, 0.2598], ["H", 0.0, 0.8333, 0.2598], ["H", 0.0, 0.3333, 0.2598], ["N", 0.1901, 0.855, 0.6986], ["O", 0.9858, 0.4896, 0.964], ["O", 0.6241, 0.3892, 0.9021], ["O", 0.188, 0.3497, 0.9632], ["Y", 0.1727, 0.032, 0.6739], ["B", 0.2074, 0.1054, 0.8857], ["O", 0.6664, 0.8436, 0.9644], ["Y", 0.6223, 0.0818, 0.7404], ["O", 0.5164, 0.4437, 0.8469], ["O", 0.632, 0.9464, 0.8555], ["O", 0.3912, 0.0331, 0.7534], ["Y", 0.039, 0.3846, 0.736], ["O", 0.755, 0.3509, 0.8461], ["O", 0.8206, 0.669, 0.6409], ["N", 0.9788, 0.1745, 0.8365], ["O", 0.8283, 0.1678, 0.6408], ["O", 0.7032, 0.5307, 0.695], ["O", 0.7949, 0.5313, 0.8094], ["Y", 0.1937, 0.5609, 0.7994], ["O", 0.6759, 0.332, 0.6413], ["Y", 0.4161, 0.5648, 0.7473], ["Y", 0.7555, 0.4589, 0.7351], ["O", 0.3896, 0.2245, 0.8024], ["O", 0.7185, 0.9716, 0.7163], ["Y", 0.322, 0.2017, 0.7501], ["O", 0.533, 0.0118, 0.8977], ["Y", 0.5637, 0.4719, 0.8001], ["O", 0.3327, 0.1522, 0.9636], ["O", 0.8248, 0.2766, 0.7578], ["O", 0.8925, 0.8551, 0.6929], ["B", 0.8536, 0.4722, 0.8292], ["O", 0.8693, 0.1468, 0.9007], ["O", 0.1622, 0.8318, 0.6412], ["B", 0.5471, 0.9967, 0.8671], ["O", 0.836, 0.6589, 0.962], ["O", 0.9913, 0.5151, 0.6428], ["N", 0.2267, 0.6145, 0.7523], ["O", 0.4197, 0.4836, 0.9019], ["O", 0.1892, 0.8155, 0.9025], ["Y", 0.4624, 0.3387, 0.9364], ["Y", 0.9452, 0.3317, 0.8649], ["Y", 0.8554, 0.0305, 0.6728], ["O", 0.6911, 0.8096, 0.9045], ["O", 0.4855, 0.4805, 0.6436], ["Y", 0.3482, 0.989, 0.9321], ["O", 0.6792, 0.8529, 0.6427], ["O", 0.9044, 0.6957, 0.7526], ["O", 0.6227, 0.6996, 0.7712], ["O", 0.3398, 0.7608, 0.8254], ["O", 0.4523, 0.6107, 0.7006], ["O", 0.9973, 0.0059, 0.9626], ["Y", 0.1593, 0.782, 0.7442], ["O", 0.9118, 0.9538, 0.7768], ["O", 0.9526, 0.5114, 0.7088], ["Y", 0.2319, 0.2914, 0.8253], ["O", 0.0044, 0.0067, 0.6413], ["Y", 0.3853, 0.9919, 0.8022], ["Y", 0.6422, 0.6679, 0.6698], ["O", 0.5071, 0.515, 0.965], ["Y", 0.3406, 0.8232, 0.6679], ["Y", 0.7993, 0.8348, 0.7385], ["O", 0.5141, 0.9994, 0.9624], ["Y", 0.5088, 0.6734, 0.9355], ["Y", 0.6885, 0.011, 0.9312], ["Y", 0.8226, 0.4768, 0.9293], ["Y", 0.9692, 0.6852, 0.676], ["O", 0.1538, 0.8527, 0.7926], ["O", 0.4745, 0.0423, 0.8488], ["Y", 0.5633, 0.7958, 0.8129], ["O", 0.4901, 0.9954, 0.6422], ["N", 0.1357, 0.3062, 0.7754], ["Y", 0.9286, 0.7762, 0.7991], ["O", 0.3296, 0.1554, 0.9039], ["O", 0.8493, 0.1667, 0.9627], ["O", 0.3471, 0.6731, 0.9648], ["O", 0.1531, 0.3132, 0.6389], ["O", 0.2374, 0.1308, 0.8567], ["N", 0.1635, 0.8259, 0.96], ["O", 0.3417, 0.1636, 0.6416], ["Y", 0.5179, 0.3074, 0.6751], ["O", 0.0142, 0.4884, 0.9022], ["Y", 0.8558, 0.9826, 0.8663], ["Y", 0.186, 0.684, 0.8658], ["Y", 0.8491, 0.3359, 0.6714], ["Y", 0.1668, 0.6355, 0.9367], ["Y", 0.2635, 0.4158, 0.6755], ["O", 0.3226, 0.644, 0.6424], ["Y", 0.6742, 0.616, 0.8769], ["O", 0.5234, 0.4082, 0.7528], ["O", 0.5984, 0.9828, 0.7867], ["O", 0.226, 0.4465, 0.866], ["Y", 0.9901, 0.8347, 0.9314], ["O", 0.3912, 0.5386, 0.8036], ["O", 0.0705, 0.042, 0.8988], ["B", 0.323, 0.5186, 0.8882], ["O", 0.0074, 0.2754, 0.6937], ["O", 0.7617, 0.7762, 0.8376], ["N", 0.0086, 0.5315, 0.8331], ["O", 0.3296, 0.6436, 0.9001], ["Y", 0.9068, 0.1478, 0.7901], ["N", 0.3019, 0.2441, 0.7013], ["O", 0.8669, 0.6626, 0.9005], ["Y", 0.0356, 0.1896, 0.9354], ["O", 0.6511, 0.249, 0.7057], ["O", 0.6504, 0.3355, 0.9622], ["Y", 0.5079, 0.2534, 0.8637]]}, "definitions": "The barrier for holes is the channel's valence edge less the insulator's, and that for electrons is the insulator's conduction edge less the channel's. By our own rule, the glass's valence edge passes over one filled level for every 20 anions, which in oxides usually puts it 0.2 to 0.7 eV under the highest, and with nitrogen can put it further. Its conduction edge passes over up to as many empty levels that are spread over fewer than ten atoms.", "run_times": ["r²SCAN and HSE06 on the channel's crystal (8 atoms): 8 s on 16 vCPUs (Intel Xeon).", "melt, quench and vibrations of the glass with PET-MAD, 6 runs (102 atoms): 840 to 2,769 s each on 4 vCPUs (AMD EPYC, Intel Xeon).", "r²SCAN relaxation of the glass in the DFT code, 6 runs (102 atoms): 147 to 374 s each on 16 vCPUs (AMD EPYC, Intel Xeon).", "levels of the glass in the DFT code, once with HSE06 and twice with dielectric-dependent PBE0, 6 runs (102 atoms): 163 to 333 s each on 16 vCPUs (AMD EPYC, Intel Xeon).", "melt and quench of the insulator on the channel with PET-MAD, 10 runs (274 atoms): 671 to 1,818 s each on 16 vCPUs (AMD EPYC, Intel Xeon).", "r²SCAN relaxation of the stack in the DFT code, 10 runs (370 atoms): 213 to 967 s each on 16 vCPUs (AMD EPYC, Intel Xeon)."]}